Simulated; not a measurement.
{"formula": "AlF3", "space_group": "Cmcm", "property": "point defect", "of": {"defect": "F vacancy", "site": ["F", "8g", 0.2223, 0.7269, 0.25]}, "method": {"name": "r²SCAN supercell at one k-point, searched from several starting structures in PBEsol, corrected for its size, and set against HSE06's band edges", "program": "VASP 6.6.1, with our DFT code for the band edges and the permittivity, and pydefect 0.10.1 for the correction", "known_error": "Seven anion vacancies' levels were 0.6 eV from measured ones on average; formation energies were 0.5 eV off for Schottky and Frenkel pairs, nearly all in halides, and a like calculation of neutral oxygen vacancies was 0.8 eV off."}, "notes": ["The remaining notes are on the crystal's structure and ground state.", "A real form can lie above another if it is made at high pressure or temperature. DFT can also misrank two forms, as r²SCAN puts rutile above anatase, and hcp Co above bcc.", "The gap of a halide in r²SCAN is typically 25 to 35% too narrow, by our tests."], "caution": "Some of these results are doubtful; see the notes after them.", "structure": {"cell": {"a": 6.927, "b": 11.936, "c": 7.083}, "sites": [["Al", "4a", 0, 0, 0], ["Al", "8d", 0.25, 0.25, 0], ["F", "4c", 0, 0.0274, 0.25], ["F", "8f", 0, 0.2861, 0.0355], ["F", "8g", 0.2223, 0.7269, 0.25], ["F", "16h", 0.1841, 0.1051, 0.5313]], "relaxed_in": "r²SCAN", "starting_structure": "a measured one from the Crystallography Open Database"}, "values": {"host_band_gap_eV": 10.26, "stable_charges": [1, 0, -1], "transition_levels": [{"charges": "+1/0", "above_valence_band_eV": 7.23, "below_conduction_band_eV": 3.02}, {"charges": "0/-1", "above_valence_band_eV": 7.89, "below_conduction_band_eV": 2.36}], "formation_energy_with_fermi_level_at_valence_band_top_eV": {"+1": -5.13, "0": 2.1, "-1": 9.99}, "formation_energy_with_fermi_level_in_mid_gap_eV": 0.0, "growth_for_these_energies": {"favours_the_defect": "most", "chemical_potentials_from_elements_at_0_K_eV": {"F": -5.15}, "in_equilibrium_with": ["elemental Al"]}, "opposite_growth": {"chemical_potentials_from_elements_at_0_K_eV": {"F": -1.09}, "in_equilibrium_with": ["F₂ gas at 1000 K and 1 bar"], "adds_to_formation_energy_eV": 4.06}, "unpaired_electrons": {"+1": 0, "0": 1, "-1": 0}, "capture_of_a_carrier": {"charge_before": 0, "captures": "hole", "zero_phonon_line_eV": 7.23, "relaxation_energy_eV": 2.87, "mean_phonon_energy_meV": 60, "huang_rhys_factor": 48.0, "classical_barrier_to_nonradiative_capture_eV": 1.65, "emission_peak_if_radiative_eV": 4.36, "emission_width_at_300_K_eV": 1.08}}, "ground_state": {"method": "r²SCAN", "program": "our DFT code", "energy_above_hull_meV_per_atom": 8, "magnetic_order": "none"}, "notes_on_the_results": {"notes": ["Charges from +1 to −1 were calculated, in a supercell of 72 atoms whose images lie 9.9 Å apart. There, at one mean-value k-point, away from Γ, VASP relaxed nine defect structures with PBEsol, and then, with r²SCAN, the best at each charge that the defect held. A relaxation stops, often at its first step in the second functional, once it is predicted to gain under 4 meV more in the first or 8 meV in the second, and that gain is counted. One that runs out of steps may have up to 50 meV left. The size correction (after Kumagai and Oba) uses a static permittivity of 4.1 to 4.3 by axis. Of three sites it is on the one that is lowest at a charge of +1, by 0.09 and 0.10 eV in PBEsol. Its other charges were started only there, and on another site its levels may differ. Of the four sites that F has, only three were calculated.", "Aligned by the mean electrostatic potential, HSE06's valence-band top lies 1.17 eV below r²SCAN's, and its conduction-band bottom 0.16 eV above r²SCAN's, whose gap is 8.92 eV with the supercell's settings. Unless it is said below, a deep level stays put while those edges move, so its depth changes by that edge's shift.", "At a charge of +1, its 2 nearest Al (at first 1.80 Å away) move about 0.3 Å outwards. At a charge of 0, with one unpaired electron and 53% of the atoms' spin on two Al, its 2 nearest Al (at first 1.80 Å away) move about 0.1 Å inwards. At a charge of −1, its 2 nearest Al (at first 1.80 Å away) move about 0.45 Å inwards.", "At a charge of 0 the defect can capture a hole from the valence-band top, which frees 7.23 eV. The atoms then move, by 4.4 amu^½ Å in mass-weighted distance, and give 2.87 eV to phonons, so the emission peaks at 4.36 eV. Of that relaxation, 0.70 eV is the correction for the cell's size, mostly for the ions' polarisation beyond it. The motion and its forces are only those within the cell. By the forces that set off that motion, the phonons' mean energy is 60 meV, and so the Huang–Rhys factor is 48. That makes the band 0.98 eV wide at half its height in the cold, and 1.08 eV at 300 K. The two states' parabolas cross 1.7 eV up, which is the classical barrier to capture without light. Any error in HSE06's gap passes into these energies. Stiff modes rule the phonons' mean energy, so the Huang–Rhys factor is a lower bound. The hole is taken from its band's edge, though by this method it first traps itself in this crystal, by 1.66 eV, which would lower the zero-phonon line by as much. In our tests in GaN, this method's emission peaks were 0.15 to 0.9 eV too low.", "F₂ is taken as no richer than at 1000 K and 1 bar, and all else is at 0 K. With the Fermi level less than 5.13 eV above the valence-band top, or less than 0.26 eV below the conduction-band bottom, its energy is below zero, so it would form until it had pushed the Fermi level back.", "HSE06 often makes so wide a gap too narrow, by a few tenths of an eV or, in the widest, by over 2 eV, so levels may lie further from one edge or both than is given, and one just inside the true gap may be missed. The edges' error also passes into the formation energies of charged states, and of those with a shallow or localised carrier.", "The remaining notes are on the crystal's structure and ground state.", "The crystal lies 8 meV per atom above another structure of this formula, a measured one (COD 1000467) in space group R-3c."]}, "run_times": {"this_property": ["Our DFT code, r²SCAN single point (24 atoms, 36 k-points): 9 s on 4 vCPUs (AMD EPYC).", "Our DFT code, HSE06 single point with band energies (24 atoms, 3×3×3 k-mesh, bands at 1 k-point): 30 s on 16 vCPUs (AMD EPYC).", "Our DFT code, r²SCAN single point with band energies (24 atoms, 84 k-points, bands at 4 k-points): 16 s on 4 vCPUs (AMD EPYC).", "Our DFT code, r²SCAN DFPT Γ-point phonons, permittivity and Born charges with their ground state (24 atoms, 36 k-points, further k-points of its own for the field's response): 34 s on 16 vCPUs (AMD EPYC).", "pydefect, finite-size charge corrections, 10 runs: 2 s each on 4 vCPUs (Intel Xeon), summing to 20 s.", "Its runs, timed or not, include those on the perfect crystal, and any on an element, but not those behind its hull of competing phases."]}}